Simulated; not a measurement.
{"formula": "BaPdWO6", "space_group": "P312", "property": "surface energy and band edges", "of": {"face": "(1 1 -2 2)", "termination": "half a plane of O, with O at 0.26 Å, half a plane of O at 1.02 Å and BaPdW at 1.44 Å beneath it as cut"}, "method": {"name": "r²SCAN on a slab, with HSE06 for the band edges that are marked so", "program": "dft", "known_error": "In our tests on ten faces, ionisation energies were on average 0.4 eV off in HSE06 and 0.8 in r²SCAN, and up to 1.1 and 1.7 too low (MgO), and seven faces' affinities 0.3 and 0.4 eV off on average, and up to 0.9 and 1.2; the surface energy is untested."}, "notes": ["The band edges are the crystal's own, and leave out the face's states in the gap.", "The cut isn't flat, but goes round some atoms.", "The cut breaks 8.5 Ba–O (2.69 Å) and 5.7 Pd–O (2.00 Å) bonds per nm², for the two new faces together.", "The slab is bare and stoichiometric. A learned potential (PET-OMat) chose its cut and starting positions, from which r²SCAN relaxed it, with its middle held. A reconstruction may have been missed.", "The values leave out spin–orbit coupling.", "The remaining notes are on the crystal's structure and ground state.", "In our tests on compounds of Rh, Ir, Pd, Pt or Au with oxygen or a halogen, the gap in r²SCAN was typically 30 to 50% narrower than HSE06's, which may itself be too wide."], "structure": {"cell": {"a": 5.256, "c": 5.719}, "sites": [["Ba", "1a", 0, 0, 0], ["Pd", "1d", "1/3", "2/3", 0.5], ["W", "1f", "2/3", "1/3", 0.5], ["O", "6l", 0.3895, 0.0112, 0.6897]], "relaxed_in": "r²SCAN", "starting_structure": "a calculated one from the Alexandria database", "slab": {"atoms": 81, "thickness_A": 17.4, "surface_cell": {"a": 7.77, "b": 9.1, "gamma": 90.0}}}, "values": {"surface_energy_J_per_m2": 0.84, "ionisation_energy_eV": 6.71, "electron_affinity_eV": 4.88, "ionisation_energy_hse06_eV": 7.62, "electron_affinity_hse06_eV": 4.55, "gap_at_face_eV": 0.59, "empty_surface_states_below_conduction_bottom_eV": 1.25, "tensile_surface_stress_averaged_over_directions_N_per_m": 0.3, "outer_atoms_move_out_from_slab_middle_A": {"O": 0.0}}, "ground_state": {"method": "r²SCAN", "program": "dft", "energy_above_hull_meV_per_atom": 79, "magnetic_order": "none"}, "notes_on_the_results": {"notes": ["Another cut of this face gives 0.86 J/m²."]}, "run_times": {"this_property": ["The learned potential PET-OMat, first guess at the structure, which DFT may not use (9 atoms): 8 s on 4 vCPUs (AMD EPYC).", "The learned potential PET-OMat, screening and relaxations of candidate slabs, 5 runs (at most 128 atoms): from 1.7 min (1 face) to 8.4 min (13 faces) on 16 vCPUs, summing to 20 min.", "r²SCAN single point, 17 runs: from 20 s (54 atoms, 6 k-points, cell with vacuum) to 1.8 min (45 atoms, 110 k-points, cell with vacuum) on 16 vCPUs, summing to 12 min.", "r²SCAN single point, 6 runs: from 18 s (9 atoms, 84 k-points) to 36 s (9 atoms, 288 k-points) on 4 vCPUs (Intel Xeon), summing to 2.6 min.", "r²SCAN relaxation in a fixed cell, 8 runs (cell with vacuum): from 34 s (36 atoms, 6 k-points, 10 steps) to 1.7 min (81 atoms, 9 k-points, 8 steps) on 16 vCPUs, summing to 8.6 min.", "r²SCAN single point with band energies, 4 runs (cell with vacuum): from 92 s (72 atoms, 12 k-points, bands at 18 k-points) to 5.9 min (81 atoms, 16 k-points, bands at 14 k-points) on 16 vCPUs, summing to 11 min.", "r²SCAN single point with band energies, 2 runs (9 atoms, bands at 1 k-point): 11 s (81 k-points) and 11 s (4×4×4 k-mesh) on 4 vCPUs (Intel Xeon).", "HSE06 single point with band energies (9 atoms, 81 k-points, bands at 2 k-points): 12 s on 16 vCPUs (AMD EPYC).", "HSE06 single point, 4 runs (6 k-points, cell with vacuum): from 74 s to 4.2 min (both of those: 54 atoms) on 16 vCPUs, summing to 9.9 min.", "Together these used 17 vCPU-hours.", "These runs were for 6 cuts of its faces together."]}}